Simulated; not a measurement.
{"formula": "Mn6C2N", "space_group": "P-31m", "property": "magnetocrystalline anisotropy and orbital moments", "method": {"name": "r²SCAN with spin–orbit coupling, in the projected form, by second variation, summed by tetrahedra, without the spins' canting", "program": "dft", "known_error": "On 20 ferromagnetic metals in our tests, given their measured structures and orders, it had the measured easy direction for 16 and the anisotropy constant within a factor of two for 10, but another order can reverse its sign. r²SCAN has no unique form for spins that can tilt. On 60 random magnets with small cells, in the DFT code but with smearing, older PAW data and coarser k-meshes, the spin–orbit part in its multicollinear form, which we trust less, differed from the projected form's by a median of 21%, and had the other sign for 6."}, "notes": ["The anisotropy field is 2K/M, the magnetic hardness is √(K/μ₀M²), and the bound on the energy product is for a coercivity as large as that field.", "The anisotropy is for 0 K, and includes the dipolar energy. We haven't tested the orbital moments against measurements.", "The remaining notes are on the crystal's structure and ground state.", "r²SCAN can give a metal moments that are too large, or that the real one lacks, and can choose the wrong order."], "structure": {"cell": {"a": 4.904, "c": 4.417}, "sites": [["Mn", "6k", 0.3348, 0, 0.2508], ["C", "2c", "1/3", "2/3", 0], ["N", "1b", 0, 0, 0.5]], "relaxed_in": "r²SCAN", "starting_structure": "a calculated one, made by putting other elements into a structure from the Materials Project or the Crystallography Open Database and relaxing it with the learned potential PET-OMat"}, "values": {"anisotropy_constant_MJ_per_m3": 0.87, "anisotropy_energy_meV_per_magnetic_atom": 0.083, "easy_axis": "c", "direction_is_clear_of_the_k_point_error": true, "anisotropy_field_T": 1.1, "magnetic_hardness_parameter": 0.53, "bound_on_the_energy_product_kJ_per_m3": 771, "spin_magnetisation_T": 1.97, "orbital_moments_μB": {"spins along c": {"Mn": 0.013}, "spins along [1 −1 0]": {"Mn": 0.012}}}, "ground_state": {"method": "r²SCAN", "program": "dft", "energy_above_hull_meV_per_atom": 69, "magnetic_order": "ferromagnetic"}, "notes_on_the_results": {"notes": ["Spin–orbit coupling is added to the collinear state by second variation. In r²SCAN the spin moments within atomic spheres are Mn 2.50, C −0.29, N −0.17 μB.", "The easy axis is c. Spins at right angles to it, along [1 −1 0], cost 0.083 meV per magnetic atom more, so K = 0.87 MJ/m³, to within about 0.02 from the k-points and how they are summed.", "In meV per magnetic atom, the energy along [1 −1 0] less that along c is made of +0.081 from spin–orbit coupling in second variation with smearing, −0.003 from removing the smearing and +0.005 from the dipolar fields between the atoms (without a sample's shape). Half the change in each element's spin–orbit energy is Mn +0.081, C +0.000, N +0.000. That splits what two elements cause together equally between them, and would add up to the first part if second order were exact.", "Orbital moments are means over a site's atoms, projected on orthogonalised (Löwdin) atomic orbitals, in second variation, and positive where parallel to the atom's spin.", "The dipolar part is summed over the spin density of the run without spin–orbit coupling. It leaves out each atom's field on itself, taking an atom to be all the points that lie nearest to it. With touching spheres as the atoms, it would be +0.004 meV per magnetic atom, in place of +0.005.", "In its projected form, r²SCAN sees the spin density only along the direction that is being tested, so a tilt of the spins away from that direction has no exchange field. Symmetry lets the spins cant when they lie along some of these directions. The projected form leaves out the energy of that canting, which can exceed the whole anisotropy, and reverse its sign.", "The finest k-mesh has 4,608 points. The directions' energies are summed on it by tetrahedra, which have no smearing but converge more slowly with the k-mesh. The density, the spin and orbital moments and the elements' shares have a Gaussian smearing of 0.1 eV. The PAW data and the cutoff, of 561 eV, are the defaults of the DFT code."]}, "run_times": {"this_property": ["r²SCAN single point (9 atoms, 576 k-points, spin-polarised): 19 s on 4 vCPUs (Intel Xeon).", "NumPy and SciPy, dipolar sum over the spin density: 5 s on 4 vCPUs (Intel Xeon).", "r²SCAN single point with force-theorem magnetic anisotropy, continued from the converged state (9 atoms, 576 k-points, 4,608-point k-mesh for the non-self-consistent bands, spin-polarised): 3.4 min on 4 vCPUs (Intel Xeon).", "Together these used 15 vCPU-minutes."]}}